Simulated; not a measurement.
{"formula": "BaZrN2", "space_group": "P4/nmm", "property": "point defect", "of": {"defect": "interstitial H"}, "method": {"name": "r²SCAN supercell at one k-point, searched from several starting structures in PBEsol, relaxed in VASP, given its energies by single points in our DFT code, corrected for its size, and set against HSE06's band edges", "program": "VASP 6.6.1 for the supercells' structures, with our DFT code for their energies, our DFT code for the band edges and the permittivity, and pydefect 0.10.1 for the correction", "known_error": "Hydrogen's levels were 0.07 eV from measured ones on average in eight semiconductors; formation energies were 0.5 eV off for Schottky and Frenkel pairs, nearly all in halides, and a like calculation of neutral oxygen vacancies was 0.8 eV off. All those tests but the oxygen vacancies' had VASP's energies for the supercells, and not our DFT code's. The cells weren't relaxed again in our DFT code, which would usually change the energies only slightly."}, "notes": ["Charges from +1 to −1 were calculated, in a supercell of 64 atoms whose images lie 11.8 Å apart. There, at one mean-value k-point, away from Γ, VASP relaxed twelve defect structures with PBEsol, and then, with r²SCAN, the best at each charge that the defect held. A relaxation stops, often at its first step in the second functional, once it is predicted to gain under 4 meV more in the first or 8 meV in the second, and that gain is counted. One that runs out of steps may have up to 50 meV left. The size correction (after Kumagai and Oba) uses a static permittivity of 22 to 34 by axis.", "Only its likeliest places were calculated, so a lower one may have been missed. Only the nearest neighbours are listed, so longer bonds may be left out.", "The remaining notes are on the crystal's structure and ground state.", "The gap in r²SCAN is typically 20 to 30% too narrow, by our tests."], "caution": "The crystal's structure or ground state is in some doubt; see the notes after the results.", "structure": {"origin_choice": 2, "cell": {"a": 4.17, "c": 8.404}, "sites": [["Ba", "2c", 0.25, 0.25, 0.3481], ["Zr", "2c", 0.25, 0.25, 0.9124], ["N", "2a", 0.75, 0.25, 0], ["N", "2c", 0.25, 0.25, 0.6755]], "relaxed_in": "r²SCAN", "starting_structure": "a calculated one from the Materials Project"}, "values": {"host_band_gap_eV": 2.07, "stable_charges": [1, -1], "transition_levels": [{"charges": "+1/-1", "above_valence_band_eV": 1.93, "below_conduction_band_eV": 0.14}], "formation_energy_with_fermi_level_at_valence_band_top_eV": {"+1": -0.93, "-1": 2.94}, "formation_energy_with_fermi_level_in_mid_gap_eV": 0.1, "growth_for_these_energies": {"favours_the_defect": "most", "chemical_potentials_from_elements_at_0_K_eV": {"H": -0.71}, "in_equilibrium_with": ["H₂ gas at 1000 K and 1 bar"]}}, "ground_state": {"method": "r²SCAN", "program": "our DFT code", "energy_above_hull_meV_per_atom": 0, "magnetic_order": "none"}, "notes_on_the_results": {"notes": ["Aligned by the mean electrostatic potential, HSE06's valence-band top lies 0.48 eV below r²SCAN's, and its conduction-band bottom 0.15 eV above r²SCAN's, whose gap is 1.43 eV with the supercell's settings. Unless it is said below, a deep level stays put while those edges move, so its depth changes by that edge's shift.", "The formation energies and levels are from single points in our DFT code with r²SCAN, at the same k-point, on the structures that VASP relaxed: the perfect cell's and the defect's at charges of +1, 0 and −1. The elements' energies are our DFT code's too, as the chemical potentials are. The structures, the spins and the orbitals that decide which states count are VASP's. So are r²SCAN's own gap and band edges above.", "The level (+1/−1) takes more than one electron at once (negative U), and there the charge 0 lies 0.13 eV higher by a hydrogen-like estimate.", "At a charge of +1, it has 1 N at 1.03 Å. At a charge of −1, it has 4 Ba at 2.38 Å and 4 N at 2.73 Å.", "H₂ is taken as no richer than at 1000 K and 1 bar, and all else is at 0 K. With the Fermi level less than 0.93 eV above the valence-band top its energy is below zero, so it would form until it had pushed the Fermi level back.", "The remaining notes are on the crystal's structure and ground state.", "Learned potentials relaxed some other structures of this formula and put them higher, and DFT didn't calculate them, so one may still be lower."]}, "run_times": {"this_property": ["Our DFT code, r²SCAN single point, 5 runs: from 3 s (8 atoms, 64 k-points) to 2.5 min (65 atoms, 1 k-point, spin-polarised) on 4 vCPUs (Intel Xeon), summing to 4.6 min.", "Our DFT code, HSE06 single point with band energies (8 atoms, 128 k-points, bands at 1 k-point): 24 s on 16 vCPUs (AMD EPYC).", "Our DFT code, r²SCAN single point with band energies (8 atoms, 128 k-points, bands at 4 k-points): 4 s on 4 vCPUs (Intel Xeon 6975P-C).", "Our DFT code, r²SCAN DFPT Γ-point phonons, permittivity and Born charges with their ground state (8 atoms, 144 k-points, further k-points of its own for the field's response): 68 s on 4 vCPUs (Intel Xeon 6975P-C).", "pydefect, finite-size charge corrections, 12 runs: 2 s each on 4 vCPUs, summing to 24 s.", "Its runs, timed or not, include those on the perfect crystal, and any on an element, but not those behind its hull of competing phases."]}}